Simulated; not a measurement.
{"formula": "Ti5Si3", "space_group": "P6_3/mcm", "property": "dilute substitutional solute", "of": {"solute": "Ca"}, "method": {"name": "r²SCAN supercell, relaxed in a fixed cell and corrected for its strain", "program": "dft", "known_error": "In pure non-magnetic metals, plain r²SCAN missed 22 measured heats of solution by 0.13 eV on average and up to 0.5, 32 changes of volume by 0.6 Å³ and up to 3.8, with transition metals' the worst, and 18 bindings with a vacancy by 0.07 eV and up to 0.2, and all three heats at saturation were 0.3 to 0.7 eV too high; no compound was checked."}, "notes": ["One atom of Ca took the place of one of Ti or Si in a supercell of 96 atoms that repeats every 10.2 Å, and the atoms were relaxed in the fixed cell. Each of three unlike sites was calculated.", "No site between the atoms was calculated. Each relaxation kept its starting symmetry, so a lower form with less would have been missed. Zero-point motion and the entropy of vibrations are left out.", "An element's sites are numbered in the order in which the structure lists them."], "caution": "Some of these results are doubtful; see the notes after them.", "structure": {"cell": {"a": 7.445, "c": 5.112}, "sites": [["Ti", "4d", "1/3", "2/3", 0], ["Ti", "6g", 0.2506, 0, 0.25], ["Si", "6g", 0.6081, 0, 0.25]], "relaxed_in": "r²SCAN", "starting_structure": "a measured one from the Crystallography Open Database"}, "values": {"replaces": "Ti", "site": ["Ti", "6g", 0.2506, 0, 0.25], "heat_of_solution_from_its_element_eV": 1.35, "chemical_potential_of_the_replaced_atom_for_that_heat_from_its_element_eV": -0.71, "heat_of_solution_at_saturation_eV": 1.69, "change_of_volume_Å3_per_solute_atom": 11.3}, "ground_state": {"method": "r²SCAN", "program": "dft", "energy_above_hull_meV_per_atom": 0, "magnetic_order": "none"}, "notes_on_the_results": {"notes": ["Its heat of solution on Ti2 is 1.35 eV, counted from fcc Ca (space group Fm-3m). That is for the growth of the host that favours the solute most, with a chemical potential, counted from the element at 0 K, of −0.71 eV for Ti, in equilibrium with solid Ti₅Si₄ from the Materials Project. It would be 2.71 eV on Ti1 and 4.16 eV on Si, in the growth that favours each. At saturation the heat on Ti2 is 1.69 eV, with chemical potentials, counted from the elements at 0 K, of −0.34 eV for Ca and −0.71 eV for Ti, in equilibrium with solid Ca₂Si from the Materials Project and solid Ti₅Si₄ from the Materials Project. The higher that is, the less dissolves.", "Relaxing moves the nearest atoms: 5 Si by 0.03 to 0.14 Å outwards. By the cell's stress and the host's bulk modulus, each atom of Ca would swell the crystal by 11.3 Å³, or 74% of a mean atom's volume. For the fixed cell's strain, 0.03 eV has been taken off its energy there. For so large a misfit, larger cells changed the heats by up to 0.2 eV in our tests. No moment was put on the solute."]}, "run_times": {"this_property": ["Choice of a supercell: 2 s on 16 vCPUs (Intel Xeon).", "r²SCAN single point, 8 runs: from 11 s (16 atoms, 900 k-points) to 6.2 min (96 atoms, 3×3×3 k-mesh, spin-polarised) on 16 vCPUs (AMD EPYC), summing to 22 min.", "r²SCAN single point (96 atoms, 150 k-points, spin-polarised): 15 min on 32 vCPUs (AMD EPYC).", "r²SCAN relaxation in a fixed cell, 7 runs (96 atoms, 3×3×3 k-mesh): from 90 s (5 steps) to 12 min (spin-polarised, 5 steps) on 16 vCPUs, summing to 23 min.", "Together these used 20 vCPU-hours.", "Its runs, timed or not, include those on the perfect crystal, but not any shared ones behind its elements' energies and its competing phases."]}}